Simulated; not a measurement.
{"formula": "BaZn2Sn2", "space_group": "P4/nmm", "property": "vacancy", "of": {"defect": "Ba vacancy", "charge": 0}, "method": {"name": "r²SCAN supercell, relaxed in a fixed cell", "program": "dft", "known_error": "In 25 pure metals the vacancy's energy was 0.3 eV from the measured one on average and up to 1.1 eV off; no alloy or metallic compound was checked, and of magnetic compounds only two oxides, whose O vacancies were 0.3 and 0.9 eV too high."}, "notes": ["It is in a supercell of 50 atoms that repeats every 10.7 Å.", "Its cell was run without spin, so no moment was looked for.", "In the compound the chemical potential of Ba is at most its element's, and wherever it is lower, the vacancy costs less by as much.", "The values leave out spin–orbit coupling."], "caution": "Some of these results are doubtful; see the notes after them.", "values": {"formation_energy_with_its_atom_put_in_its_element_eV": 3.58, "the_same_with_no_atom_moved_eV": 3.7, "element_as": "bcc Ba (space group Im-3m)", "change_of_net_moment_muB": null}, "structure": {"origin_choice": 2, "cell": {"a": 4.765, "c": 11.27}, "sites": [["Ba", "2c", 0.25, 0.25, 0.2421], ["Zn", "2a", 0.75, 0.25, 0], ["Zn", "2c", 0.25, 0.25, 0.6346], ["Sn", "2b", 0.75, 0.25, 0.5], ["Sn", "2c", 0.25, 0.25, 0.8723]], "relaxed_in": "r²SCAN", "starting_structure": "a measured one from the Crystallography Open Database"}, "ground_state": {"method": "r²SCAN", "program": "dft", "energy_above_hull_meV_per_atom": 0, "magnetic_order": "none"}, "notes_on_the_results": {"notes": ["The energy with no atom moved is rough, since it adds the gain by relaxing as found on the relaxation's coarser k-points.", "Relaxing moves the nearest atoms: 9 Sn by between 0.12 Å inwards and 0.05 Å outwards; 8 Zn by 0.01 to 0.15 Å inwards.", "The final run's finer k-points raised the vacancy's energy by 0.10 eV, which is included. A learned potential (PET-OMat) gave DFT its first guess, and found no other low minimum by pushing the atoms around this vacancy."]}, "run_times": {"this_property": ["The learned potential PET-OMat, relaxations of a supercell with a vacancy (49 atoms, 1 defect position): 30 s on 16 vCPUs (AMD EPYC).", "r²SCAN relaxation in a fixed cell, 2 runs (18 k-points): 53 s (50 atoms, 4 steps) and 78 s (49 atoms, 6 steps) on 16 vCPUs (AMD EPYC).", "r²SCAN single point, 4 runs: from 35 s (49 atoms, 18 k-points) to 4.0 min (50 atoms, 120 k-points) on 16 vCPUs (AMD EPYC), summing to 9.2 min.", "r²SCAN single point (10 atoms, 90 k-points): 15 s on 4 vCPUs (AMD EPYC).", "Together these used 3.2 vCPU-hours.", "Its runs, timed or not, include those on the perfect crystal, but not any shared ones behind its element's energy."]}}